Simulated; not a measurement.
{"formula": "CsPbTa6Cl18", "space_group": "P-31c", "property": "effective masses", "method": {"name": "r²SCAN without spin–orbit coupling or phonons, as the bare bands' conductivity masses, averaged over each edge's carriers at 300 K", "program": "The DFT code and BoltzTraP2 26.3.1", "known_error": "Our tests don't cover masses that fail their checks, or that are from a gap under 0.1 eV."}, "notes": ["Carrier masses, by BoltzTraP2 on the DFT code's bands in r²SCAN without spin–orbit coupling, whose gap is 0.07 eV. They are averaged over the carriers in all of a band edge's valleys at 300 K, with one relaxation time. Below, k is in the reciprocal axes of the conventional cell. The figures in these notes are only a guide, and aren't given as values.", "The remaining notes are on the crystal's structure and ground state.", "Without spin–orbit coupling, the gap in r²SCAN of a compound of Pb, Bi or Po can be far wider than the real one, as it is in PbTe and Bi₂Te₃.", "r²SCAN can choose the wrong magnetic order, or give one to a crystal that really has none."], "caution": "Some of these results are doubtful; see the notes after them.", "structure": {"cell": {"a": 9.378, "c": 17.429}, "sites": [["Cs", "2c", "1/3", "2/3", 0.25], ["Pb", "2d", "2/3", "1/3", 0.25], ["Ta", "12i", 0.0281, 0.1923, 0.5684], ["Cl", "12i", 0.0322, 0.2252, 0.3398], ["Cl", "12i", 0.0576, 0.4305, 0.6554], ["Cl", "12i", 0.1591, 0.4172, 0]], "relaxed_in": "r²SCAN", "starting_structure": "a measured one from the Crystallography Open Database"}, "values": {"electron_mass_mₑ": null, "hole_mass_mₑ": null}, "ground_state": {"method": "r²SCAN", "program": "dft", "energy_above_hull_meV_per_atom": 0, "magnetic_order": "ferromagnetic", "kind_of_order_is_decided_in_this_method": false}, "notes_on_the_results": {"notes": ["Electrons, whose edge lies at a point near k = (0.65, −0.33, 0.01): 38.4 mₑ in the ab plane and 1.40 along c, with a harmonic mean of 3.92. Their density-of-states mass, that of one band with both spins which would hold as many carriers as all their valleys do, is 4.21 mₑ. At the edge's own wavevector, the next band of its spin lies 0.19 eV higher. Among the states within 0.1 eV of the edge, that vertical distance falls to zero. The other spin's edge lies about 1.19 eV higher.", "Holes, whose edge lies at Γ: 32.1 mₑ in the ab plane and 1.08 along c, with a harmonic mean of 3.03. Their density-of-states mass, that of one band with both spins which would hold as many carriers as all their valleys do, is 2.93 mₑ. At the edge's own wavevector, the next band of its spin lies 0.19 eV lower. Among the states within 0.1 eV of the edge, that vertical distance falls to zero. The other spin's edge lies about 1.22 eV lower.", "With a gap under 0.1 eV the masses are unsure, since a slight error in the levels could close it, or change a light mass greatly.", "The remaining notes are on the crystal's structure and ground state.", "The magnetic order is undecided, since the lowest states are too close to rank with confidence.", "The ground state's band edges weren't searched for again with spin–orbit coupling, so its gap with that may be too wide."]}, "run_times": {"this_property": ["r²SCAN single point with band energies, 7 runs (52 atoms, 75 k-points, spin-polarised): from 41 s (bands at 1 k-point) to 10 min (bands at 320 k-points) on 16 vCPUs (AMD EPYC), summing to 26 min.", "BoltzTraP2, band interpolation and Boltzmann transport (52 atoms, 4 bands, 143 irreducible k-points): 3 s on 4 vCPUs (AMD EPYC).", "Together these used 7.0 vCPU-hours."]}}